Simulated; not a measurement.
{"formula": "Cu3AsS4", "space_group": "I-42m", "property": "Seebeck coefficient against doping and temperature", "of": {"carriers": "electrons"}, "method": {"name": "Boltzmann equation at a constant relaxation time, on HSE06's bands with spin–orbit coupling, as our own script fitted them to its levels and r²SCAN's", "program": "The DFT code and BoltzTraP2 26.3.1", "known_error": "In our tests on five undoped semimetals at 300 K, it had the wrong sign in two, and missed the measured coefficients by 8 to 79 μV/K, while it gave another, Fe₂VAl, a false gap of about 1 eV. In later tests with the DFT code on ScAs and WSi₂, whose bands overlap by over 1 eV, it had the right signs, and missed their small coefficients by up to 7 μV/K. In our tests on 16 doped crystals with gaps under 1 eV in r²SCAN, it missed 66 measured coefficients by 20 μV/K in the median, and nine in ten by under 70."}, "notes": ["BoltzTraP2 interpolated the bands from 261 k-points that symmetry leaves distinct, and misses further points near the edges by about 2 meV.", "Each mass is that of one parabolic band with as many electrons and the same conductivity or Seebeck coefficient. Those are of the electrons alone, and count the undoped crystal's own among them.", "The values without an axis are for grains of all orientations side by side.", "While one sign of carrier conducts, the coefficient depends on how the relaxation time changes with energy, and not on its length. The second set of values has scattering in proportion to the density of states, which in doped crystals missed measurements by more, nearly always falling short, and sometimes had the wrong sign.", "The highest power factor is sought among the dopings of 10¹⁷ to 10²¹ per cm³ that give the coefficient the carriers' own sign, and leave the Fermi level within 0.5 eV of the gap.", "Doping only moves the Fermi level in the static crystal's bands, which is crude at 10²¹ per cm³. Phonon drag and polarons are left out, and whether the crystal can be so doped or so heated isn't calculated.", "The remaining notes are on the crystal's structure and ground state.", "r²SCAN puts Cu's and Ag's filled d levels too high, so such a compound's gap is typically 0.6 to 1.1 eV too narrow, and can close."], "caution": "Some of these results are doubtful; see the notes after them.", "structure": {"cell": {"a": 5.258, "c": 10.481}, "sites": [["Cu", "2a", 0, 0, 0], ["Cu", "4d", 0, 0.5, 0.25], ["As", "2b", 0, 0, 0.5], ["S", "8i", 0.2531, 0.2531, 0.1258]], "relaxed_in": "r²SCAN", "starting_structure": "a calculated one from the Materials Cloud three-dimensional crystals database, as copied in the data set Massive Atomic Diversity"}, "values": {"net_doping_per_cm3": [1e+18, 1e+19, 1e+20, 1e+21], "seebeck_coefficient_microvolt_per_K": {"300 K": [-450, -257, -100, -30], "600 K": [-543, -356, -177, -63], "900 K": [-102, -384, -233, -94]}, "seebeck_coefficient_with_scattering_by_density_of_states_microvolt_per_K": {"300 K": [-391, -201, -51, -6], "600 K": [-479, -286, -106, -9], "900 K": [-314, -330, -153, -23]}, "seebeck_coefficient_by_axis_microvolt_per_K": {"a": {"300 K": [-452, -260, -103, -34], "600 K": [-551, -363, -184, -68], "900 K": [-170, -400, -242, -99]}, "c": {"300 K": [-442, -249, -88, 1], "600 K": [-515, -333, -149, -21], "900 K": [102, -321, -193, -54]}}, "conductivity_over_relaxation_time_1e18_per_ohm_m_s": {"300 K": [0.06, 0.59, 5.2, 30], "600 K": [0.051, 0.5, 4.6, 29], "900 K": [0.15, 0.45, 4.0, 27]}, "conductivity_over_relaxation_time_by_axis_1e18_per_ohm_m_s": {"a": {"300 K": [0.067, 0.67, 6.1, 41], "600 K": [0.06, 0.59, 5.5, 39], "900 K": [0.17, 0.54, 4.9, 36]}, "c": {"300 K": [0.044, 0.43, 3.5, 9.6], "600 K": [0.034, 0.33, 2.8, 9.5], "900 K": [0.12, 0.26, 2.1, 9.1]}}, "undoped_seebeck_coefficient_microvolt_per_K": {"600 K": -13, "900 K": 40}, "undoped_seebeck_coefficient_with_scattering_by_density_of_states_microvolt_per_K": {"600 K": -416, "900 K": -251}, "undoped_seebeck_coefficient_by_axis_microvolt_per_K": {"a": {"600 K": -96, "900 K": -34}, "c": {"600 K": 197, "900 K": 239}}, "undoped_conductivity_over_relaxation_time_1e18_per_ohm_m_s": {"600 K": 0.0076, "900 K": 0.15}, "undoped_conductivity_over_relaxation_time_by_axis_1e18_per_ohm_m_s": {"a": {"600 K": 0.0082, "900 K": 0.16}, "c": {"600 K": 0.0065, "900 K": 0.12}}, "undoped_carriers_of_each_sign_per_cm3": {"600 K": 8.1e+16, "900 K": 1.8e+18}, "fermi_level_above_the_conduction_band_bottom_eV": {"300 K": [-0.07, -0.01, 0.09, 0.32], "600 K": [-0.2, -0.08, 0.06, 0.31], "900 K": [-0.3, -0.18, 0.01, 0.29]}, "conductivity_mass_in_electron_masses": {"300 K": [0.47, 0.48, 0.54, 0.93], "600 K": [0.56, 0.56, 0.61, 0.97], "900 K": [0.66, 0.67, 0.71, 1.0]}, "seebeck_mass_in_electron_masses": {"300 K": [0.71, 0.72, 0.77, 1.0], "600 K": [0.79, 0.8, 0.84, 1.1], "900 K": [0.88, 0.89, 0.92, 1.1]}, "highest_power_factor_over_relaxation_time_1e10_W_per_m_K2_s": {"300 K": 5.3, "600 K": 15, "900 K": 27}, "doping_at_that_power_factor_per_cm3": {"300 K": 6e+19, "600 K": 2e+20, "900 K": 4e+20}, "seebeck_coefficient_at_that_power_factor_microvolt_per_K": {"300 K": -129, "600 K": -132, "900 K": -143}, "gap_of_these_bands_eV": 0.72}, "ground_state": {"method": "r²SCAN", "program": "dft", "energy_above_hull_meV_per_atom": 22, "magnetic_order": "none"}, "notes_on_the_results": {"notes": ["The bands are r²SCAN's, corrected by a fit to HSE06's own levels at 41 k-points. Near the edges the fit misses a point that is left out of it by about 7 meV, on average.", "The bands have a gap of 0.72 eV, against an overlap of 0.02 eV in r²SCAN with spin–orbit coupling.", "Within 0.3 eV of their bottom, the conduction bands have minima at the zone-boundary point k = (0.5, 0.5, 0) (2 valleys) and at Γ (one valley, 0.15 eV higher). Here k is in the reciprocal axes of the conventional cell. Valleys with a barrier of under 15 meV between them count as one.", "If the real crystal has a gap, even HSE06 may leave it too narrow or closed, since the structure was relaxed without one, which can move the bonds that set it.", "The undoped crystal's own electrons and holes change the coefficient by 10 μV/K or more up to 10¹⁹ per cm³ at 900 K, and the second set's often at heavier doping and lower temperature too. Those values hang on the gap, and on giving electrons and holes the same relaxation time.", "The undoped values hang on the gap, and the coefficient above all on the assumption that electrons and holes have the same relaxation time. At 900 K the two sets disagree even in its sign, so the bands alone don't settle it. At 600 K they hold only for a perfect crystal, since a real one's defects can outnumber so few carriers. At 300 K the gap is too wide for the sums to give them."]}, "run_times": {"this_property": ["r²SCAN+SOC single point with band energies, 7 runs (8 atoms, 400 k-points): from 26 s (bands at 3 k-points) to 69 s (bands at 155 k-points) on 16 vCPUs (AMD EPYC), summing to 4.6 min.", "Gaussian-process model of a hybrid's correction to the bands, 3 runs: 2 s each on 4 vCPUs (Intel Xeon), summing to 6 s.", "HSE06+SOC single point with band energies, 2 runs (8 atoms, 32 k-points, light settings): 5.6 min (bands at 15 k-points) and 5.9 min (bands at 18 k-points) on 16 vCPUs (AMD EPYC).", "BoltzTraP2, band interpolation and Boltzmann transport (8 atoms, 10 bands, 261 irreducible k-points): 11 s on 4 vCPUs (Intel Xeon).", "BoltzTraP2, band interpolation and search for valleys (8 atoms, 10 bands, 261 irreducible k-points): 13 s on 4 vCPUs (Intel Xeon).", "Together these used 4.3 vCPU-hours."]}}